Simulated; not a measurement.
{"fragment": "CH3NH", "formula": "CH4N", "face": "NiAl(100)", "about": "Part of a network of reactions for the thermal atomic layer deposition of NiAl on itself. The slab was cut from the crystal at rev-vdW-DF2's lattice (a = 2.881 Å), and is 8.6 Å thick, with its lowest 57% of atoms held and Al outermost. In rev-vdW-DF2 its surface energy is 26% above that of the lowest face that was tried, (110), at chemical potentials midway between those of the film's equilibria with its two neighbouring solids. In rev-vdW-DF2's tests of this slab with Cl, CO and an adatom, a finer k-mesh than the energies' moved an energy of adsorption by up to 0.02 eV (1.4%), a wider cell (where the site was the same) by 0.007 eV (0.4%), and more held layers by 0.03 eV (1.9%), where the percentages are of those energies' mean size.", "method": "Plane-wave PAW DFT. rev-vdW-DF2 made the structures and vibrations, from starts that learned potentials proposed, and r²SCAN+rVV10, optB88-vdW and RPBE are single points on those structures. optB88-vdW is close kin to rev-vdW-DF2, so their agreement shows little, and RPBE has no dispersion, so it binds large fragments too weakly. A star marks what is adsorbed. Each fragment is alone in its cell on a clean face, where a film that grows is crowded and rough. Energies are electronic, with no zero-point energy unless they say so. The slab is Al48Ni36, with its lowest 48 atoms held, in a cell of 1.00 nm² by 25 Å, with a dipole correction. Its k-mesh is 2×2 shifted for structures and 3×3 shifted for energies, which are extrapolated from a Gaussian smearing of 0.2 eV. Each energy had a search for lower electronic states. rev-vdW-DF2's also tested for a magnet, and the other methods have spin only where it found one. Free molecules and solids were relaxed in rev-vdW-DF2 too, in cells and meshes of their own, and each method has one cutoff for them and the slab. Atoms count as bonded within 1.22 times the sum of their covalent radii plus 0.1 Å, and hollows of different stacking aren't told apart. Wavenumbers are with the slab held still, so by the reduced mass the stretch of a bond to one of its atoms is too low, by up to about half where that atom is much the lighter.", "search": "The learned potential PET-MAD relaxed 40 starts, which were made by docking it at random sites. It then tried 16 changes to the lowest. Another learned potential relaxed 96 more starts. DFT relaxed 2 of the proposed structures.", "known_errors": ["Against 9 binding energies of H, O and small molecules on Ru, Rh and Ir, derived from measurements, the mean absolute error was 0.33 eV (29% of the mean size) in rev-vdW-DF2, 0.49 (43%) in r²SCAN+rVV10, 0.33 (29%) in optB88-vdW and 0.29 (25%) in RPBE. In rev-vdW-DF2, all of them were too strong. RPBE's error is mostly that of NH₃ and two alkanes, which it binds too weakly or not at all. In rev-vdW-DF2, 7 differences between them of over 0.2 eV (0.61 on average) were 25% off, and 100% had the right sign. So rev-vdW-DF2 missed our pass mark (0.2 eV and 25%, with differences under 50% off and 85% right in sign). Trends between faces are barely tested. No measured case had a halogen, a precursor or a large ligand, or was on Mo or a compound.", "A random 75 early fragments were searched again, about three times as hard and from another seed. In rev-vdW-DF2 that found a state over 0.1 eV lower (3% of a mean formation energy) in 6 of them, by at most 0.8 eV. The larger ones among them had had about 50 to 65 starts on PET-MAD, where later ones have 112."], "formation_energy_eV": {"reaction": "CH4(g) + NH3(g) → CH3NH* + 1.5 H2(g)", "rev-vdW-DF2": -0.79, "r²SCAN+rVV10": -0.78, "optB88-vdW": -0.88, "RPBE": -0.1, "range": "0.78 eV, 122% of their mean size (0.10 eV without RPBE)", "signs": "agree"}, "in_rev-vdW-DF2": {"bonded": "N to 2 Al", "bonds_to_the_slab_Å": {"N5–Al(s)": [2.01, 2.01]}, "own_bonds_Å": {"C1–H2": 1.1, "C1–H3": 1.1, "C1–H4": 1.1, "C1–N5": 1.48, "N5–H6": 1.03}, "bader_charge_e": -0.9, "bader_charges_e": {"C1": 0.3, "H2": 0.01, "H3": 0.01, "H4": -0.0, "N5": -1.55, "H6": 0.33}, "work_function_eV": {"clean": 4.22, "with_it": 3.78}, "largest_move_of_a_slab_atom_Å": 0.16, "wavenumbers_cm-1": "116 130 175 278 351 406 842 1001 1024 1109 1304 1390 1437 1446 2919 2983 2989 3236", "structure_Å": "C1 0.00 0.00 2.76; H2 0.65 0.65 3.37; H3 -0.34 -0.85 3.37; H4 -0.88 0.58 2.45; N5 0.71 -0.48 1.55; H6 1.53 -1.03 1.85; Al(s) 1.36 0.71 0.07; Al(s) -0.14 -1.54 0.07"}, "run_times": ["a search for a fragment's poses with the learned potential PET-MAD (90 atoms): 161 s on 16 vCPUs (Intel Xeon).", "relaxations with a learned potential, and not DFT (90 atoms): 17 s on one shared H100.", "rev-vdW-DF2 relaxation of a slab, 3 runs (84 to 90 atoms): 53 to 69 s each on 16 vCPUs (AMD EPYC, Intel Xeon).", "rev-vdW-DF2 single point on a slab, with a search for lower electronic states, 3 runs (84 to 90 atoms): 25 to 516 s each on 16 vCPUs (AMD EPYC, Intel Xeon).", "r²SCAN+rVV10 single point on a slab, with a search for lower electronic states, 2 runs (84 to 90 atoms): 214 to 222 s each on 16 vCPUs (Intel Xeon).", "optB88-vdW single point on a slab, with a search for lower electronic states, 2 runs (84 to 90 atoms): 37 to 110 s each on 16 vCPUs (AMD EPYC, Intel Xeon).", "RPBE single point on a slab, with a search for lower electronic states, 2 runs (84 to 90 atoms): 58 to 84 s each on 16 vCPUs (Intel Xeon).", "rev-vdW-DF2 force constants of an adsorbate by finite differences in the DFT code (90 atoms): 614 s on 16 vCPUs (AMD EPYC)."]}